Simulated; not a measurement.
{"formula": "(NH4)3Ga2(PO4)3", "space_group": "C2/c", "property": "refractive index and optical absorption", "method": {"name": "r²SCAN by independent particles, moved to HSE06's gap, without excitons, local fields, phonons or spin–orbit coupling", "program": "dft", "known_error": "In our tests on 54 crystals with direct gaps over 1.2 eV, it missed the refractive index measured below the gap by 3% on average, while Abbe numbers were about a quarter too high, and absorption near the edge was often only half the measured."}, "notes": ["The onsets share the error of HSE06's gap. In our tests on 19 crystals other than halides to which it gave over 6 eV, HSE06 missed the measured gap, mostly an edge of absorption, by 0.65 eV on average, and was usually too narrow.", "The remaining notes are on the crystal's structure and ground state.", "The gap in r²SCAN is typically 20 to 30% too narrow, by our tests."], "values": {"refractive_index_at_long_wavelengths": 1.59, "electronic_permittivity": 2.53, "refractive_index_at_589_nm": 1.6, "refractive_index_at_589_nm_by_polarisation": {"at 9° from c": 1.59, "nearly perpendicular to the bc plane": 1.6, "along b": 1.61}, "birefringence_at_long_wavelengths": 0.019, "birefringence_at_589_nm": 0.02, "abbe_number": 76, "onset_of_direct_absorption_at_1_per_μm_eV": 7.35, "onset_above_band_gap_eV": 1.1, "onset_of_direct_absorption_at_10_per_μm_eV": 8.03, "direct_absorption_at_589_nm_per_μm": 0, "efficiency_of_an_ideal_solar_cell_0.5_μm_thick_by_direct_absorption_percent": 0.0}, "structure": {"cell": {"a": 13.373, "b": 10.222, "c": 9.063, "beta": 110.59}, "sites": [["N", "4e", 0, 0.0975, 0.25], ["N", "8f", 0.1112, 0.2047, 0.9605], ["H", "8f", 0.0415, 0.0347, 0.1998], ["H", "8f", 0.0322, 0.1758, 0.9351], ["H", "8f", 0.0527, 0.1548, 0.3335], ["H", "8f", 0.1125, 0.2568, 0.864], ["H", "8f", 0.1379, 0.2655, 0.0569], ["H", "8f", 0.1592, 0.1228, 0.978], ["Ga", "8f", 0.1669, 0.4249, 0.5781], ["P", "4e", 0, 0.505, 0.25], ["P", "8f", 0.2083, 0.1246, 0.6613], ["O", "8f", 0.0508, 0.4121, 0.3913], ["O", "8f", 0.0805, 0.404, 0.715], ["O", "8f", 0.0925, 0.1023, 0.6443], ["O", "8f", 0.2147, 0.4139, 0.1713], ["O", "8f", 0.2315, 0.0444, 0.5336], ["O", "8f", 0.2369, 0.2702, 0.6548]], "relaxed_in": "r²SCAN", "starting_structure": "a calculated one from the Materials Project"}, "ground_state": {"method": "r²SCAN", "program": "dft", "energy_above_hull_meV_per_atom": 0, "magnetic_order": "none"}, "notes_on_the_results": {"notes": ["Every transition is moved up by 1.21 eV, which makes the least direct gap 6.24 eV, as in HSE06. That is also its band gap.", "The transition across r²SCAN's least direct gap, at Γ, is forbidden or nearly so: its Kane energy 2|p|²/m is under 0.01 eV. The first transition at that point whose mean Kane energy is 1 eV or more lies 1.42 eV higher.", "Direct absorption that is under 1 per μm, but can still matter in a thick piece, begins at the least direct gap of 6.24 eV.", "Some polarisation reaches 1 per μm at 7.12 eV, and at 7.63 eV all of them do, a spread of 0.51 eV. The first polarisation lies at 30° from a and the last at 34° from c, 74° apart."]}, "run_times": {"this_property": ["HSE06 single point with band energies (64 atoms, 12 k-points, bands at 3 k-points): 30 s on 16 vCPUs (AMD EPYC).", "r²SCAN single point with independent-particle optics (64 atoms, 36 k-points, 286 bands, k·p interpolation between the k-points): 58 s on 16 vCPUs (AMD EPYC).", "r²SCAN single point with independent-particle optics (64 atoms, 36 k-points, 1 k-point for the optics, 101 empty bands): 25 s on 16 vCPUs (AMD EPYC).", "Together these used 30 vCPU-minutes."]}}